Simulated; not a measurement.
{"formula": "Li4ScOsO6", "space_group": "C2", "property": "a calculation that gave no result", "of": {"calculation": "magnetocrystalline anisotropy", "settings": {"functional": "r2SCAN", "self-consistent": false}}, "method": {"name": "magnetocrystalline anisotropy, for the crystal as relaxed in r²SCAN", "program": "dft"}, "notes": ["The remaining notes are on the crystal's structure and ground state.", "With spin–orbit coupling a gap in r²SCAN is usually too narrow, so it needn't be nearer the real one than the gap without.", "The magnetic orders were compared without spin–orbit coupling, which is strong on Os, and can change which is lowest.", "r²SCAN can choose the wrong magnetic order, or give one to a crystal that really has none."], "caution": "The crystal's structure or ground state is in some doubt; see the notes after the results.", "structure": {"cell": {"a": 5.183, "b": 8.977, "c": 5.138, "beta": 109.54}, "sites": [["Li", "2a", 0, 0, 0], ["Li", "2a", 0, 0.317, 0], ["Li", "2a", 0, 0.6422, 0], ["Li", "2b", 0, 0.1554, 0.5], ["Sc", "2b", 0, 0.822, 0.5], ["Os", "2b", 0, 0.4882, 0.5], ["O", "4c", 0.2295, 0.6474, 0.737], ["O", "4c", 0.2369, 0.4857, 0.2682], ["O", "4c", 0.2383, 0.3344, 0.7343]], "relaxed_in": "r²SCAN", "starting_structure": "a calculated one from the Open Quantum Materials Database"}, "ground_state": {"method": "r²SCAN", "program": "dft", "energy_above_hull_meV_per_atom": 5, "magnetic_order": "antiferromagnetic"}, "notes_on_the_results": {"notes": ["The anisotropy is not settled, since second variation couldn't be solved, and self-consistent runs alone aren't made for an order of so low a symmetry. The finest k-mesh has 54 points, with a smearing of 0.05 eV.", "The remaining notes are on the crystal's structure and ground state.", "Without a U, the gap in r²SCAN of a compound with moments on an open d shell can be several times too narrow."]}, "run_times": {"this_calculation": ["r²SCAN single point with force-theorem magnetic anisotropy, stopped by an error (24 atoms, 54 k-points, spin-polarised): 25 s on 16 vCPUs (AMD EPYC).", "r²SCAN single point (24 atoms, 54 k-points, spin-polarised): 24 s on 16 vCPUs (Intel Xeon).", "pymatgen, Ewald sums of magnetic dipoles: 1 s on 4 vCPUs (AMD EPYC).", "Together these used 13 vCPU-minutes."]}}